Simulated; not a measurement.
{"formula": "Sr2PaVS6", "space_group": "P2_1/c", "property": "band gap", "method": {"name": "HSE06, without phonons or spin–orbit coupling, but for the values that name the coupling", "program": "dft", "known_error": "In our tests on 44 magnetic insulators of 3d metals, HSE06 missed the measured gap, mostly an edge of absorption, by 0.7 eV on average, and was usually too wide."}, "notes": ["The least direct gap is taken within one spin.", "HSE06 can open a false gap in a magnetic chalcogenide, pnictide or intermetallic compound of V, Cr, Fe, Co or Ni that is really a metal, or make a real gap far too wide: in one of our tests three times the measured one.", "That is with the moments along c, and is only an estimate, since a magnet's band edges may be other states in the two methods.", "Coordinates of k are in the reciprocal axes of the conventional cell.", "The remaining notes are on the crystal's structure and ground state.", "Few compounds of Pa have been made, so a missing competing phase is likelier than usual.", "r²SCAN can choose the wrong magnetic order, or give one to a crystal that really has none."], "values": {"band_gap_eV": 1.81, "gap_type": "indirect", "valence_top_at": "zone-boundary point k = (0.5, 0.5, −0.5)", "conduction_bottom_at": "Γ", "least_direct_gap_eV": 1.87, "least_direct_gap_at": "Γ", "band_gap_with_spin_orbit_eV": 1.81}, "structure": {"cell": {"a": 6.775, "b": 7.142, "c": 11.822, "beta": 124.23}, "sites": [["Sr", "4e", 0.2754, 0.0732, 0.7529], ["Pa", "2a", 0, 0, 0], ["V", "2d", 0.5, 0, 0.5], ["S", "4e", 0.1704, 0.0182, 0.2607], ["S", "4e", 0.2528, 0.6907, 0.0464], ["S", "4e", 0.3572, 0.207, 0.0478]], "relaxed_in": "r²SCAN", "starting_structure": "a calculated one from the Alexandria database"}, "ground_state": {"method": "r²SCAN", "program": "dft", "energy_above_hull_meV_per_atom": 3, "band_gap_eV": 0.41, "band_gap_with_spin_orbit_eV": 0.42, "magnetic_order": "ferromagnetic"}, "notes_on_the_results": {"notes": ["Both edges belong to the majority spin.", "Spin–orbit coupling doesn't change the gap in r²SCAN on this structure, and so is taken not to change HSE06's.", "The coupling changes the ground state's gap by at most a third, and on average narrows its direct gaps by under a third of the least one, so the bands are taken not to be inverted by it."]}, "run_times": {"this_property": ["HSE06 single point with band energies (20 atoms, 18 k-points, bands at 9 k-points, spin-polarised): 16 min on 16 vCPUs (Intel Xeon)."]}}